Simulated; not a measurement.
{"material": "amorphous SiO₂/largely crystalline HfO₂ with an oxide layer of 75% Zr and 25% Nd", "family": "dipole layers between amorphous silica and largely crystalline hafnia", "design": {"dopant": "Zr", "codopant": "Nd", "share": 25}, "added_cations_1e14_per_cm2": {"Nd": 1.81, "Zr": 5.44}, "method": "Learned potentials made this structure. NEP89 quenched the two films, and PET-MAD relaxed them, and then, with every mass set to 25 u, melted the middle of the stack at 5000 K, held it at 3200 K for 4.5 ps, cooled it to 1400 K in 9 ps and then to 100 K, and relaxed it. r²SCAN in our DFT code at 500 eV (PAW, Γ point, dipole correction) then relaxed it for up to 12 steps, towards 0.12 eV/Å. Atoms tagged 0 stayed where the potentials put them, and those tagged 2 moved as one body. The undoped stacks' and crystalline oxides' values were calculated beforehand in our DFT code, with the same PAW files. A threshold shift is the vacuum step of a blank, which is the same stack with a layer of HfO₂, less this stack's. The learned potential is poor for open 4f shells, so it melted La in place of Nd, and only the DFT relaxation tells the two apart. There Nd is trivalent, with its 4f electrons held in the core, so their levels are left out of the gap.", "check_against_measurements": "This method missed its check: for six elements, differences between mean shifts were 0.32 V off, where 0.25 was allowed and predicting no change gives 0.44. That supports a large change's direction, and not its size. The other quantities are unchecked. No measured shift was compared for Nd. No measured shift was compared for Zr.", "limits": "There is no silicon channel, gate metal or fixed charge, and the layer was put at the interface by hand. The potentials have no explicit long-range electrostatics. PET-MAD's energies favour large dipoles more than r²SCAN's do, so it probably exaggerates differences between layers. The slab's free faces can set its gap. The melt's height is fixed by an assumed volume for each oxide, which the added thickness mostly repeats.", "note": "This is one small glass. Its step scatters from glass to glass by 0.6 to 1.2 V, depending on the layer, so only the mean of many is a prediction. A state's shares are as our DFT code divides it among the atoms, and another division would give other shares.", "caution": "Some of these results are doubtful; see the notes after them.", "zero_of_the_shifts": "The blank only adds HfO₂ to HfO₂, which should shift nothing, yet its vacuum step lies 0.26 ± 0.05 V from that of the stack with no layer, for an unknown cause. So the zero of these shifts is unsure by about that much, and those from the blank were mostly more negative than the measured ones. This layer's mean shift is negative from the blank and positive from the stack with no layer, so the calculation doesn't show which way it moves a threshold.", "threshold_shift_of_all_cells_V": {"mean": -0.208, "standard_error": 0.073, "cells": 128, "mean_from_the_stack_with_no_layer": 0.056}, "r2SCAN": {"vacuum_step_hafnia_less_silica_eV": -1.944, "slab_gap_eV": 3.672, "highest_filled_state_shares": {"O": 0.93, "Si": 0.02, "Hf": 0.0, "Zr": 0.03, "Nd": 0.01}, "lowest_empty_state_shares": {"O": 0.37, "Si": 0.01, "Hf": 0.16, "Zr": 0.46, "Nd": 0.0}, "threshold_shift_V": 0.3, "largest_force_left_eV_per_angstrom": 0.094, "dopants": {"Nd": {"effective_coordination_number": 4.92, "oxygen_bond_angstrom": 2.395, "share_of_its_oxygens_on_Si": 0.4, "share_of_its_oxygens_on_Hf": 0.5}, "Zr": {"effective_coordination_number": 5.43, "oxygen_bond_angstrom": 2.094, "share_of_its_oxygens_on_Si": 0.25, "share_of_its_oxygens_on_Hf": 0.68}}, "Si_O_Si_bridges": 43, "oxygens_on_one_Si": 10, "O_O_bonds": 0}, "structure_from_the_learned_potentials": {"cell_angstrom": [10.5, 10.5, 29.0], "elements": "O O O O O O Si Si Si O O O Si O Si Si Si Si O O O O O Si O O O Si O O Si O O O Si O O O Si O O Si O O O O O Si Si O Si O O O O O Si O O Si O Si O Si Si Si O O Si O O O O Hf Hf O Hf Hf O O Hf O O O Hf O O O O O O O Hf O Hf O O O O O Hf Hf O O O Hf Hf Hf O Hf O Hf O O O Hf O Hf O O O O O Hf O O O O O Hf O O Hf O Hf O O O Hf O O Hf Hf O Zr O O Nd Zr O O O O Zr Zr O O Nd O O O O Zr O Zr O O", "tags": "11001100000011010001100001110101101101101100000100001011100001010101011112222112122221212122212121222122211211112112121221211112221211111111221211111111111111111111111", "positions_angstrom": [[3.565, 0.612, 9.089], [3.41, 5.434, 10.475], [2.245, 6.961, 5.835], [9.739, 0.756, 5.048], [1.62, 1.108, 10.952], [0.232, 9.901, 12.375], [4.377, 3.445, 6.616], [8.325, 4.834, 6.396], [2.793, 5.748, 6.763], [3.972, 4.904, 5.984], [1.731, 2.239, 8.686], [9.006, 8.667, 5.376], [9.614, 8.897, 13.075], [5.566, 1.67, 20.068], [6.05, 4.673, 8.624], [8.901, 6.333, 11.504], [5.438, 9.182, 6.452], [8.047, 7.608, 6.173], [8.058, 1.578, 6.819], [5.315, 10.152, 10.555], [3.994, 7.95, 10.093], [2.16, 9.079, 7.585], [0.265, 2.458, 6.625], [9.608, 6.411, 8.407], [4.755, 3.789, 8.176], [6.81, 3.934, 9.876], [2.509, 4.269, 12.586], [1.316, 10.038, 11.171], [3.973, 8.956, 5.777], [10.168, 3.342, 14.096], [6.451, 1.424, 6.697], [9.594, 5.412, 12.705], [5.23, 4.271, 11.991], [10.213, 9.863, 7.255], [8.885, 4.14, 13.526], [3.573, 2.802, 10.621], [1.187, 9.284, 5.178], [5.627, 6.12, 9.171], [4.681, 1.023, 15.324], [9.506, 5.06, 7.509], [9.451, 6.06, 9.985], [3.654, 4.18, 11.487], [5.422, 9.258, 8.095], [1.712, 4.614, 7.235], [3.032, 2.526, 6.502], [6.487, 8.022, 6.046], [5.645, 2.652, 5.984], [4.082, 6.497, 9.484], [9.346, 2.083, 5.959], [3.34, 6.514, 8.076], [2.411, 8.58, 6.05], [6.914, 4.845, 7.243], [7.338, 5.911, 11.514], [8.411, 7.38, 7.782], [0.728, 9.421, 9.768], [9.268, 7.844, 11.866], [2.663, 1.717, 9.871], [0.404, 7.352, 8.179], [8.251, 6.157, 5.46], [1.647, 2.975, 7.257], [6.047, 0.08, 5.893], [4.292, 9.034, 11.23], [5.942, 1.275, 8.23], [6.755, 4.382, 11.458], [10.173, 9.781, 5.634], [5.096, 0.094, 8.995], [8.738, 3.546, 5.475], [10.407, 8.156, 14.309], [0.667, 8.96, 8.199], [7.795, 3.544, 12.435], [5.117, 8.407, 12.45], [8.241, 9.668, 13.468], [3.828, 9.283, 18.428], [2.056, 4.43, 22.42], [9.053, 4.424, 22.426], [0.304, 0.289, 22.128], [0.31, 7.014, 23.521], [7.357, 8.227, 19.763], [5.537, 6.914, 20.042], [7.308, 5.539, 22.141], [0.278, 8.111, 19.839], [7.308, 0.29, 22.135], [5.559, 5.87, 23.952], [0.289, 3.011, 21.937], [3.806, 1.761, 23.521], [4.896, 10.443, 16.536], [2.054, 0.621, 23.938], [0.533, 6.914, 17.986], [5.553, 3.058, 23.905], [0.177, 4.359, 18.378], [2.065, 8.314, 23.884], [3.824, 8.263, 21.932], [0.301, 1.762, 23.52], [0.135, 9.476, 18.356], [3.814, 7.016, 23.52], [2.071, 9.81, 16.597], [9.06, 8.311, 23.898], [3.794, 5.16, 14.684], [2.06, 5.874, 23.944], [2.048, 3.06, 23.887], [5.56, 9.676, 22.416], [0.261, 2.835, 19.763], [9.056, 0.616, 23.946], [3.809, 0.29, 22.126], [5.564, 8.312, 23.896], [9.038, 0.467, 17.82], [5.528, 0.251, 18.57], [5.559, 4.425, 22.428], [7.946, 4.491, 14.885], [3.764, 2.754, 19.832], [2.08, 4.175, 20.131], [5.582, 5.496, 18.586], [5.551, 0.616, 23.943], [7.408, 9.67, 18.268], [2.086, 6.834, 19.931], [7.304, 1.762, 23.528], [9.868, 10.2, 16.085], [9.055, 9.675, 22.418], [7.116, 6.804, 18.066], [9.063, 5.868, 23.95], [3.814, 3.011, 21.939], [9.035, 4.077, 20.345], [3.812, 5.538, 22.136], [3.757, 8.417, 16.541], [9.073, 6.897, 19.813], [5.635, 4.202, 20.185], [1.97, 1.657, 20.1], [9.047, 3.059, 23.903], [7.302, 3.009, 21.942], [2.058, 9.68, 22.412], [9.042, 9.31, 20.366], [0.306, 5.536, 22.135], [3.782, 7.916, 19.9], [3.729, 1.371, 18.338], [2.029, 0.191, 18.589], [9.083, 1.616, 19.58], [5.532, 7.99, 15.629], [9.066, 6.61, 16.415], [2.008, 5.358, 18.374], [3.879, 6.756, 17.948], [0.304, 8.261, 21.935], [7.312, 7.016, 23.527], [9.156, 5.731, 18.24], [7.314, 8.26, 21.937], [6.359, 8.971, 13.838], [1.973, 4.4, 16.432], [3.883, 4.171, 18.248], [1.595, 5.509, 14.195], [3.934, 3.872, 16.001], [7.594, 4.224, 18.196], [5.833, 4.903, 16.531], [2.019, 9.403, 20.247], [2.777, 9.471, 11.659], [7.382, 2.815, 19.827], [0.415, 8.426, 16.287], [5.208, 0.195, 14.066], [7.377, 7.208, 14.035], [0.648, 1.689, 15.467], [2.197, 7.442, 15.721], [8.966, 2.077, 16.436], [6.971, 1.68, 17.964], [3.251, 1.863, 15.326], [7.303, 3.13, 16.413], [0.598, 1.542, 17.928], [7.137, 6.452, 15.739], [5.627, 2.37, 15.607], [5.63, 9.45, 20.229]]}, "structure_after_r2SCAN": {"cell_angstrom": [10.5, 10.5, 29.0], "elements": "O O O O O O Si Si Si O O O Si O Si Si Si Si O O O O O Si O O O Si O O Si O O O Si O O O Si O O Si O O O O O Si Si O Si O O O O O Si O O Si O Si O Si Si Si O O Si O O O O Hf Hf O Hf Hf O O Hf O O O Hf O O O O O O O Hf O Hf O O O O O Hf Hf O O O Hf Hf Hf O Hf O Hf O O O Hf O Hf O O O O O Hf O O O O O Hf O O Hf O Hf O O O Hf O O Hf Hf O Zr O O Nd Zr O O O O Zr Zr O O Nd O O O O Zr O Zr O O", "tags": "11001100000011010001100001110101101101101100000100001011100001010101011112222112122221212122212121222122211211112112121221211112221211111111221211111111111111111111111", "positions_angstrom": [[3.56, 0.596, 9.048], [3.468, 5.422, 10.527], [2.245, 6.961, 5.835], [9.739, 0.756, 5.048], [1.694, 1.131, 10.945], [0.211, 10.007, 12.304], [4.377, 3.445, 6.616], [8.325, 4.834, 6.396], [2.793, 5.748, 6.763], [3.972, 4.904, 5.984], [1.731, 2.239, 8.686], [9.006, 8.667, 5.376], [9.568, 8.985, 12.909], [5.644, 1.743, 19.694], [6.05, 4.673, 8.624], [8.886, 6.416, 11.435], [5.438, 9.182, 6.452], [8.047, 7.608, 6.173], [8.058, 1.578, 6.819], [5.286, 10.142, 10.55], [3.93, 7.958, 10.047], [2.16, 9.079, 7.585], [0.265, 2.458, 6.625], [9.608, 6.411, 8.407], [4.755, 3.789, 8.176], [6.855, 3.92, 9.828], [2.614, 4.122, 12.596], [1.33, 10.076, 11.132], [3.973, 8.956, 5.777], [10.349, 3.471, 13.897], [6.451, 1.424, 6.697], [9.679, 5.545, 12.604], [5.33, 4.186, 11.978], [10.213, 9.863, 7.255], [9.034, 4.211, 13.35], [3.666, 2.786, 10.557], [1.187, 9.284, 5.178], [5.628, 6.115, 9.186], [4.684, 1.129, 14.968], [9.506, 5.06, 7.509], [9.463, 6.042, 9.964], [3.746, 4.123, 11.48], [5.422, 9.258, 8.095], [1.712, 4.614, 7.235], [3.032, 2.526, 6.502], [6.487, 8.022, 6.046], [5.645, 2.652, 5.984], [4.08, 6.488, 9.486], [9.346, 2.083, 5.959], [3.34, 6.514, 8.076], [2.411, 8.58, 6.05], [6.914, 4.845, 7.243], [7.349, 5.909, 11.485], [8.411, 7.38, 7.782], [0.73, 9.451, 9.751], [9.197, 7.964, 11.68], [2.708, 1.728, 9.836], [0.404, 7.352, 8.179], [8.251, 6.157, 5.46], [1.647, 2.975, 7.257], [6.047, 0.08, 5.893], [4.253, 9.018, 11.196], [5.942, 1.275, 8.23], [6.835, 4.357, 11.401], [10.173, 9.781, 5.634], [5.094, 0.09, 8.984], [8.738, 3.546, 5.475], [10.37, 8.159, 14.073], [0.667, 8.96, 8.199], [7.973, 3.54, 12.284], [5.069, 8.329, 12.388], [8.226, 9.804, 13.298], [3.907, 9.358, 18.056], [2.136, 4.509, 22.043], [9.133, 4.503, 22.049], [0.384, 0.368, 21.751], [0.39, 7.093, 23.144], [7.434, 8.303, 19.387], [5.591, 6.988, 19.691], [7.387, 5.618, 21.764], [0.349, 8.198, 19.475], [7.387, 0.369, 21.758], [5.639, 5.949, 23.575], [0.369, 3.09, 21.56], [3.886, 1.84, 23.144], [4.968, 10.543, 16.167], [2.134, 0.7, 23.561], [0.609, 6.992, 17.678], [5.633, 3.137, 23.528], [0.277, 4.427, 18.016], [2.144, 8.393, 23.507], [3.903, 8.342, 21.556], [0.381, 1.841, 23.143], [0.198, 9.57, 17.996], [3.894, 7.095, 23.143], [2.143, 9.893, 16.247], [9.14, 8.39, 23.521], [3.903, 5.441, 14.431], [2.14, 5.953, 23.567], [2.128, 3.14, 23.51], [5.64, 9.755, 22.039], [0.347, 2.906, 19.389], [9.136, 0.695, 23.569], [3.889, 0.369, 21.749], [5.644, 8.391, 23.519], [9.109, 0.555, 17.44], [5.603, 0.321, 18.194], [5.639, 4.504, 22.052], [8.061, 4.577, 14.656], [3.842, 2.83, 19.456], [2.165, 4.255, 19.771], [5.633, 5.576, 18.242], [5.631, 0.694, 23.567], [7.489, 9.726, 17.88], [2.166, 6.907, 19.6], [7.384, 1.841, 23.151], [9.972, 10.304, 15.726], [9.135, 9.754, 22.042], [7.194, 6.855, 17.755], [9.142, 5.947, 23.573], [3.894, 3.09, 21.562], [9.118, 4.173, 19.962], [3.891, 5.617, 21.759], [3.793, 8.482, 16.186], [9.15, 6.983, 19.479], [5.706, 4.275, 19.818], [2.045, 1.736, 19.732], [9.127, 3.138, 23.527], [7.382, 3.088, 21.566], [2.138, 9.759, 22.036], [9.112, 9.402, 19.988], [0.386, 5.616, 21.758], [3.847, 7.998, 19.534], [3.806, 1.444, 17.983], [2.115, 0.272, 18.215], [9.165, 1.706, 19.201], [5.625, 8.07, 15.407], [9.148, 6.679, 16.139], [2.087, 5.452, 18.029], [3.922, 6.828, 17.603], [0.384, 8.34, 21.558], [7.392, 7.095, 23.15], [9.233, 5.77, 17.943], [7.393, 8.339, 21.561], [6.357, 9.073, 13.651], [2.044, 4.527, 16.055], [3.944, 4.243, 17.874], [1.633, 5.584, 13.971], [4.014, 4.023, 15.602], [7.674, 4.273, 17.848], [5.903, 4.966, 16.2], [2.1, 9.484, 19.871], [2.742, 9.438, 11.668], [7.456, 2.881, 19.457], [0.464, 8.495, 15.983], [5.137, 0.281, 13.69], [7.459, 7.341, 13.786], [0.76, 1.75, 15.176], [2.217, 7.518, 15.395], [9.028, 2.147, 16.067], [7.048, 1.736, 17.607], [3.258, 1.961, 15.016], [7.351, 3.178, 16.083], [0.686, 1.636, 17.557], [7.224, 6.525, 15.453], [5.66, 2.457, 15.233], [5.708, 9.529, 19.853]]}, "notes_on_the_results": {"known_limit": "Where our DFT code holds a lanthanide's 4f shell in the core, it uses pslibrary's PAW files with an added f projector. That projector was set by agreement with VASP, so a repeat in VASP isn't wholly independent. "}, "run_times": ["melt and quench of 2 cells with the learned potential PET-MAD, 64 runs (167 atoms): 2,151 to 5,577 s each on 4 vCPUs (AMD EPYC, Intel Xeon).", "r²SCAN relaxation in our DFT code, 128 runs (167 atoms): 138 to 775 s each on 16 vCPUs (AMD EPYC, Intel Xeon).", "HSE06 single point in our DFT code, 4 runs (167 atoms): 468 to 963 s each on 16 vCPUs (AMD EPYC, Intel Xeon)."]}